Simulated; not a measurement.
{"formula": "YbRh2Ge2", "space_group": "I4/mmm", "property": "orbital make-up of the electronic states", "method": {"name": "r²SCAN, with Löwdin's projections of the states", "program": "our DFT code", "known_error": "In our tests on 61 crystals, our DFT code and VASP agreed within 0.05 eV on a centre and 1 point on a share nine times in ten, but another choice of orbitals often changes a share by 10 to 60% of itself, and typically moves a centre by 0.1 eV, or by 0.3 for an early metal's d and 0.7 for a metal's p."}, "notes": ["Our DFT code projects the states on free atoms' orbitals, made orthogonal by Löwdin's method, and our own script averages over energy, so counts and shares are approximate.", "A shell's centre is the mean energy of the middle 80% of its filled states, over all its element's atoms, and its marks are the means around their 10% and 90% points. Its count includes its share of the bonds, so a formally empty shell has one too.", "Energies are from the Fermi level, and states are counted down to −12 eV, or −17 for Yb 5d, Ge 4s and Ge 4p. A shell may have gaps between its marks, so its centre is a mean and needn't be a level. Weight in a distant band can pull a mark far out, and the centre too.", "Densities of states are of both spins, and are converged to about 5%, except beside narrow peaks and in dips. Those at the Fermi level are averaged over about 0.1 eV, so beside a steep edge they take in its tail.", "The rest of the states lies in shells that aren't named, such as most elements' outer s, or in no orbital, as between the atoms. Most metals' empty p shells aren't projected on, so their neighbours' counts and shares take in part of that weight.", "The d shell of Yb is wide enough to take in part of the neighbours' states, so its weight in the filled states and at the Fermi level can be too high.", "These states are calculated without spin–orbit coupling, which would split Yb 4f.", "The remaining notes are on the crystal's structure and ground state.", "r²SCAN binds trivalent Yb too weakly, by about 0.6 eV for each Yb atom beyond its usual error, and divalent YbCl₂ by 0.4, in our tests against measurement. It also puts Yb's filled 4f levels too high, which narrows the gap of a compound of divalent Yb or closes it."], "caution": "The crystal's structure or ground state is in some doubt; see the notes after the results.", "structure": {"cell": {"a": 4.118, "c": 10.319}, "sites": [["Yb", "2a", 0, 0, 0], ["Rh", "4d", 0, 0.5, 0.25], ["Ge", "4e", 0, 0, 0.3761]], "relaxed_in": "r²SCAN", "starting_structure": "a calculated one from the Materials Project"}, "values": {"filled_shells": {"Yb 5d": {"electrons_per_atom": 1.8, "centre_eV": -4.31, "lower_mark_eV": -10.3, "upper_mark_eV": -0.6}, "Yb 4f": {"electrons_per_atom": 13.7, "centre_eV": -0.34, "lower_mark_eV": -0.4, "upper_mark_eV": -0.3}, "Rh 4d": {"electrons_per_atom": 8.4, "centre_eV": -3.1, "lower_mark_eV": -5.2, "upper_mark_eV": -1.4}, "Ge 4s": {"electrons_per_atom": 1.3, "centre_eV": -9.61, "lower_mark_eV": -11.0, "upper_mark_eV": -4.9}, "Ge 4p": {"electrons_per_atom": 2.7, "centre_eV": -3.9, "lower_mark_eV": -6.3, "upper_mark_eV": -1.2}}, "states_at_the_fermi_level_per_eV_per_atom": 0.49, "mean_states_per_eV_per_atom_in_ranges_from_the_fermi_level": {"−1.5 to 0 eV": 2.21, "−0.3 to 0 eV": 2.63, "0 to 0.3 eV": 0.45, "0 to 1.5 eV": 0.53}, "shares_at_the_fermi_level_percent": {"Yb 4f": 41, "Rh 4d": 24, "Ge 4p": 15, "Yb 5d": 12, "Ge 4s": 2, "the rest": 6}, "states_at_the_fermi_level_per_eV_per_atom_of_its_element": {"Yb 5d": 0.29, "Yb 4f": 1.0, "Rh 4d": 0.3, "Ge 4s": 0.026, "Ge 4p": 0.19}}, "ground_state": {"method": "r²SCAN", "program": "our DFT code", "energy_above_hull_meV_per_atom": 0, "magnetic_order": "none"}, "notes_on_the_results": {"notes": ["Within 1.5 eV of the Fermi level the density of states, per eV and atom and averaged over about 0.1 eV, is highest (11.93) at −0.35 eV. It stays above half of that from −0.42 to −0.23 eV. Within 1.5 eV of the Fermi level it is lowest (0.33) at the upper end of that range.", "The remaining notes are on the crystal's structure and ground state.", "Spin–orbit coupling takes the ground state's density of states at the Fermi level from 0.49 to 1.03 per eV per atom. So large a change may come from a sharp peak, and is then unreliable."]}, "run_times": {"this_property": ["Our DFT code, r²SCAN single point with density of states (5 atoms, 9×9×9 k-mesh, 17×17×17 k-mesh for the density of states): 39 s on 4 vCPUs (AMD EPYC)."]}}